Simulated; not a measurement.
{"formula": "BaAgCdCl6", "space_group": "C2", "property": "electric field gradients and quadrupole couplings", "method": {"name": "r²SCAN+rVV10", "program": "dft", "known_error": "In our tests on 74 crystals, none a known magnet or with a U, 83 quadrupole couplings lay typically 10% from the measured ones, but small ones can be far off, and in four salts with nearly degenerate d orbitals Fe's Mössbauer splittings were mostly 1.6 to 3 times too large."}, "notes": ["The gradients are for atoms at rest. Vzz is the tensor's principal value of largest size. A coupling is the size of eQVzz/h, for the isotope's tabulated quadrupole moment Q (Stone, IAEA, INDC(NDS)-0833, 2021). A site's number counts its element's sites in the structure's order.", "The gradients are those of the magnetic state, whose order, uneven filling of the orbitals or slight distortion can give a site a gradient or an asymmetry that the structure's symmetry forbids. Where it makes a site's atoms differ, the largest is given. An NQR line leaves out the hyperfine field of that order, which would split it.", "The remaining notes are on the crystal's structure and ground state.", "Without a U, the gap in r²SCAN+rVV10 of a compound with moments on an open d shell can be several times too narrow.", "r²SCAN+rVV10 can choose the wrong magnetic order, or give one to a crystal that really has none."], "caution": "Some of these results are doubtful; see the notes after them.", "structure": {"cell": {"a": 7.073, "b": 11.049, "c": 6.62, "beta": 94.91}, "sites": [["Ag", "2a", 0, 0, 0], ["Ba", "2b", 0, 0.6789, 0.5], ["Cd", "2a", 0, 0.3493, 0], ["Cl", "4c", 0.1246, 0.1623, 0.2292], ["Cl", "4c", 0.1846, 0.4819, 0.26], ["Cl", "4c", 0.1869, 0.8468, 0.2015]], "relaxed_in": "r²SCAN+rVV10", "starting_structure": "a calculated one from the Alexandria database"}, "values": {"sites": {"Ag": {"Vzz_1e21_V_per_m2": -9.48, "asymmetry": 0.01}, "Ba": {"Vzz_1e21_V_per_m2": -3.69, "asymmetry": 0.05, "isotope": "137Ba", "quadrupole_coupling_size_MHz": 21.0, "highest_NQR_line_MHz": 10.5}, "Cd": {"Vzz_1e21_V_per_m2": -4.96, "asymmetry": 0.88}, "Cl1": {"Vzz_1e21_V_per_m2": 11.3, "asymmetry": 0.79, "Vzz_axis": "towards a neighbouring Ag", "isotope": "35Cl", "quadrupole_coupling_size_MHz": 22.3, "highest_NQR_line_MHz": 12.3}, "Cl2": {"Vzz_1e21_V_per_m2": 7.2, "asymmetry": 0.47, "Vzz_axis": "towards a neighbouring Cd", "isotope": "35Cl", "quadrupole_coupling_size_MHz": 14.2, "highest_NQR_line_MHz": 7.36}, "Cl3": {"Vzz_1e21_V_per_m2": -11.4, "asymmetry": 0.99, "isotope": "35Cl", "quadrupole_coupling_size_MHz": 22.5, "highest_NQR_line_MHz": 13.0}}}, "ground_state": {"method": "r²SCAN+rVV10", "program": "dft", "energy_above_hull_meV_per_atom": 66, "magnetic_order": "antiferromagnetic", "kind_of_order_is_decided_in_this_method": false}, "notes_on_the_results": {"notes": ["By Löwdin's projections, Cl1's p orbital along the axis of Vzz holds 1.72 electrons, and the two across it 1.90 each on average; Cl2's p orbital along the axis of Vzz holds 1.81 electrons, and the two across it 1.90 each on average; Cl3's p orbital along the axis of Vzz holds 1.95 electrons, and the two across it 1.79 each on average. These counts move charge from anions to cations, so they compare only between sites with like neighbours, and to about 0.03 electron. In our tests an imbalance of under 0.2 electron followed the gradient poorly.", "Where the asymmetry is near 1, Vzz's sign and axis say little.", "The remaining notes are on the crystal's structure and ground state.", "The magnetic order is undecided, since the lowest states are too close to rank with confidence.", "The gap depends on the order: in r²SCAN+rVV10 and on the same k-points, another state, with a net moment of 1.0 μB per formula unit, has a gap that is 0.09 eV narrower."]}, "run_times": {"this_property": ["r²SCAN+rVV10 single point with electric field gradients (18 atoms, 96 k-points, spin-polarised): 56 s on 16 vCPUs (Intel Xeon).", "r²SCAN+rVV10 single point (18 atoms, 96 k-points, spin-polarised): 65 s on 16 vCPUs (Intel Xeon).", "Together these used 32 vCPU-minutes."]}}